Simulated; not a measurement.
{"formula": "Ba4Sr", "space_group": "R-3m", "property": "relaxed structure and formation energy", "method": {"name": "r²SCAN", "program": "dft", "known_error": "On alloys and other crystals with few anions or none in our tests, it missed measured formation enthalpies by 0.05 eV per atom and volumes by 1.5% on average. Its competing phases and elements may have used any of our builds. Put on one zero, their energies agreed within 0.13 meV per atom in nine of ten, but about one magnetic run in fifty ended in another state."}, "notes": ["A learned potential took the relaxation's first steps, and DFT finished it. No distortion of lower symmetry was looked for, except any that an order of spins or orbitals brings, so the crystal may be unstable against one.", "The hull is built from a list of measured and predicted phases of these elements, in the same method. Most of those were relaxed by a learned potential and then loosely by DFT, which in a few left the potential's cell as it was.", "The states at the Fermi level are averaged over about 0.1 eV.", "A label such as Ba1 counts that element's sites, in the structure's order.", "The formation energy is relative to bcc Ba and fcc Sr (ferromagnetic in r²SCAN, unlike the real metal; the moments lower that metal by about 8 meV per Sr atom).", "Our list of phases has no other structure of this formula, so none was compared."], "caution": "Some of these results are doubtful; see the notes after them.", "values": {"formation_energy_eV_per_atom": -0.02, "energy_above_hull_meV_per_atom": 1, "cohesive_energy_eV_per_atom": 2.01, "band_gap_eV": 0.0, "states_at_fermi_level_per_eV_per_atom": 0.76, "unenhanced_sommerfeld_coefficient_mJ_per_K2_per_mol_of_atoms": 1.78, "density_g_per_cm3": 3.23, "volume_Å3_per_atom": 65.46, "magnetic_order": "ferromagnetic", "kind_of_order_is_decided_in_this_method": false, "net_moment_μB_per_formula_unit": 0.23, "dimensions_of_bonding": 3, "is_polar": false, "nearest_neighbours_Å": {"Ba–Sr": 4.37}, "neighbours": {"Ba1": "1 Sr at 4.37 Å and 10 Ba (7 at 4.38 to 4.42 and 3 at 5.08 Å)", "Ba2": "3 Sr at 4.39 Å and 11 Ba (5 at 4.39 to 4.47 and 6 at 5.03 to 5.08 Å)", "Sr": "8 Ba (2 at 4.37 and 6 at 4.39 Å) [cube]"}, "lowest_mixture_of_other_formulas": [{"formula": "Ba13Sr2", "space_group": "P-1", "share_of_atoms": 0.918, "formation_energy_eV_per_atom": -0.022, "structure_is_from": "Alexandria"}, {"formula": "BaSr17", "space_group": "C2/m", "share_of_atoms": 0.082, "formation_energy_eV_per_atom": -0.006, "structure_is_by_analogy": true}], "energy_above_that_mixture_meV_per_atom": 1}, "structure": {"cell": {"a": 7.183, "c": 21.975}, "sites": [["Ba", "6c", 0, 0, 0.1986], ["Ba", "6c", 0, 0, 0.3982], ["Sr", "3a", 0, 0, 0]], "relaxed_in": "r²SCAN", "before_relaxation": {"source": "a calculated one from the Alexandria database", "space_group": "R-3m", "cell": {"a": 7.027, "c": 21.473}, "sites": [["Ba", "6c", 0, 0, 0.1991], ["Ba", "6c", 0, 0, 0.3997], ["Sr", "3a", 0, 0, 0]]}}, "notes_on_the_results": {"notes": ["The relaxed crystal is itself among the listed phases, one from Alexandria.", "The magnetic order is undecided, since a rougher run with opposed spins, which are slight within the atomic spheres, ended near or below parallel spins and wasn't followed up. DFT often gives a metal weak moments that the real one lacks, so this one's may not be real.", "A distortion to a lower symmetry strains the crystal by up to 1.5%, which is averaged out in the structure that is given."]}, "run_times": {"relaxation_and_ground_state": ["The learned potential PET-MAD, first guess at the structure, which DFT may not use (5 atoms): 11 s on 4 vCPUs (AMD EPYC).", "r²SCAN single point, 9 runs: from 7 s (5 atoms, 100 k-points, light settings) to 30 s (5 atoms, 100 k-points, spin-polarised, light settings) on 4 vCPUs (AMD EPYC), summing to 3.0 min.", "r²SCAN single point, 5 runs (spin-polarised): from 17 s to 34 s (both of those: 10 atoms, 64 k-points, light settings) on 16 vCPUs (AMD EPYC), summing to 2.2 min.", "r²SCAN relaxation, 9 runs: from 9 s (5 atoms, 320 k-points, 4 steps) to 3.8 min (10 atoms, 200 k-points, spin-polarised, 7 steps) on 16 vCPUs (AMD EPYC), summing to 9.4 min.", "r²SCAN relaxation (5 atoms, 162 k-points, 5 steps): 14 s on 4 vCPUs (AMD EPYC).", "r²SCAN single point with band energies (5 atoms, 288 k-points, bands at 213 k-points, spin-polarised): 51 s on 16 vCPUs (AMD EPYC).", "Together these used 3.5 vCPU-hours."]}}